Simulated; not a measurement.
{"formula": "CaMgGa4", "space_group": "P-6m2", "property": "relaxed structure and formation energy", "method": {"name": "r²SCAN", "program": "dft", "known_error": "On alloys and other crystals with few anions or none in our tests, it missed measured formation enthalpies by 0.05 eV per atom and volumes by 1.5% on average. Its competing phases and elements may have used one too. Put on one zero, their energies agreed within 0.13 meV per atom in nine of ten, but about one magnetic run in fifty ended in another state."}, "notes": ["A learned potential took the relaxation's first steps, and DFT finished it. No distortion of lower symmetry was looked for, except any that an order of spins or orbitals brings, so the crystal may be unstable against one.", "The hull is built from a list of measured and predicted phases of these elements, in the same method. Most of those were relaxed by a learned potential and then loosely by DFT, which in a few left the potential's cell as it was.", "The states at the Fermi level are averaged over about 0.1 eV.", "A label such as Ga1 counts that element's sites, in the structure's order.", "The formation energy is relative to fcc Ca, hcp Mg and α-Ga.", "Our list of phases has no other structure of this formula, so none was compared."], "structure": {"cell": {"a": 4.362, "c": 7.116}, "sites": [["Ca", "1a", 0, 0, 0], ["Mg", "1b", 0, 0, 0.5], ["Ga", "2h", "1/3", "2/3", 0.2156], ["Ga", "2i", "2/3", "1/3", 0.3065]], "relaxed_in": "r²SCAN", "before_relaxation": {"source": "a calculated one from the Open Quantum Materials Database", "space_group": "P-6m2", "cell": {"a": 4.413, "c": 7.057}, "sites": [["Ca", "1a", 0, 0, 0], ["Mg", "1b", 0, 0, 0.5], ["Ga", "2h", "1/3", "2/3", 0.2141], ["Ga", "2i", "2/3", "1/3", 0.3032]]}}, "values": {"formation_energy_eV_per_atom": -0.397, "energy_above_hull_meV_per_atom": 0, "cohesive_energy_eV_per_atom": 2.92, "band_gap_eV": 0.0, "states_at_fermi_level_per_eV_per_atom": 0.2, "unenhanced_sommerfeld_coefficient_mJ_per_K2_per_mol_of_atoms": 0.46, "density_g_per_cm3": 4.86, "volume_Å3_per_atom": 19.54, "magnetic_order": "none", "dimensions_of_bonding": 3, "is_polar": false, "nearest_neighbours_Å": {"Ga–Ga": 2.6, "Mg–Ga": 2.87, "Ca–Ga": 2.95}, "neighbours": {"Ca": "12 Ga (6 at 2.95 and 6 at 3.33 Å) and 2 Mg at 3.56 Å", "Mg": "12 Ga (6 at 2.87 and 6 at 3.23 Å) and 2 Ca at 3.56 Å", "Ga1": "4 Ga (3 at 2.60 and 1 at 3.07 Å), 3 Ca at 2.95 Å and 3 Mg at 3.23 Å", "Ga2": "4 Ga (3 at 2.60 and 1 at 2.75 Å), 3 Mg at 2.87 Å and 3 Ca at 3.33 Å"}, "lowest_mixture_of_other_formulas": [{"formula": "CaGa4", "space_group": "I4/mmm", "share_of_atoms": 0.417, "formation_energy_eV_per_atom": -0.422, "structure_is_from": "the Materials Project"}, {"formula": "CaMgGa3", "space_group": "I-4m2", "share_of_atoms": 0.417, "formation_energy_eV_per_atom": -0.44, "structure_is_from": "OQMD"}, {"formula": "MgGa", "space_group": "Cmcm", "share_of_atoms": 0.167, "formation_energy_eV_per_atom": -0.173, "structure_is_by_analogy": true}], "energy_above_that_mixture_meV_per_atom": -9}, "notes_on_the_results": {"notes": ["The relaxed crystal is itself among the listed phases, one from OQMD.", "No moments survive from a start with parallel spins.", "Its electrons could fill whole bands, but these overlap the next by at least 1.19 eV."]}, "run_times": {"relaxation_and_ground_state": ["The learned potential PET-MAD, first guess at the structure, which DFT may not use (6 atoms): 10 s on 4 vCPUs (Intel Xeon).", "r²SCAN single point, 4 runs (6 atoms): from 8 s (320 k-points, light settings) to 18 s (847 k-points) on 4 vCPUs (AMD EPYC), summing to 47 s.", "r²SCAN relaxation, 2 runs (6 atoms): 19 s (847 k-points, 4 steps) and 22 s (486 k-points, 6 steps) on 4 vCPUs (AMD EPYC).", "r²SCAN single point with band energies (6 atoms, 486 k-points, bands at 155 k-points): 24 s on 4 vCPUs (AMD EPYC).", "Together these used 8.1 vCPU-minutes."]}}